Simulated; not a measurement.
{"formula": "Hf2NiPd3Al2", "space_group": "P3m1", "property": "optical response and colour of a metal", "method": {"name": "r²SCAN", "program": "dft", "known_error": "In our tests on 21 metals, its reflectance near 633 nm missed the measured one by 4 percentage points in the median, but by 19 to 28 in copper, TiN and AuAl₂, and in an earlier test by 38 in VN."}, "notes": ["The spectrum is that of independent particles, without local fields or spin–orbit coupling. The free electrons' damping isn't calculated, but taken as 0.1 eV. The transitions between bands are smeared by 0.1 eV, and their lifetimes, which would smooth peaks and dips, are left out.", "A reflectance is a flat surface's at normal incidence, and the colour is that of its mirror reflection in daylight. They and ε are means over polarisations. The film is free-standing and has that mean ε, and the sunlight is AM1.5G. The sphere is far smaller than the wavelength, and a value for a range is a mean over photon energy. The dip is the lowest clear local minimum from 390 to 750 nm, and its place is only rough.", "The lowest plasmon is taken as the first energy at which ε₁ rises through zero with an ε₂ under 2, or under 5 if that zero is sharp. The strongest peak of energy loss can lie far higher. Over 8 eV ε₁ often grazes zero, so the plasmon can be many eV wide, and another zero could have counted. Its energy hasn't been tested against measurement."], "structure": {"cell": {"a": 4.211, "c": 8.435}, "sites": [["Hf", "1a", 0, 0, 0], ["Hf", "1b", "1/3", "2/3", 0.485], ["Ni", "1a", 0, 0, 0.3256], ["Pd", "1a", 0, 0, 0.6494], ["Pd", "1b", "1/3", "2/3", 0.1606], ["Pd", "1b", "1/3", "2/3", 0.8291], ["Al", "1c", "2/3", "1/3", 0.257], ["Al", "1c", "2/3", "1/3", 0.7398]], "relaxed_in": "r²SCAN", "starting_structure": "a calculated one from the Open Quantum Materials Database"}, "values": {"unscreened_plasma_energy_of_free_electrons_eV": 4.46, "least_unscreened_plasma_energy_over_polarisations_eV": 3.18, "polarisation_of_plasmon_and_onset": "across c", "lowest_plasmon_eV": 14.25, "interband_onset_eV": null, "reflectance_percent": {"450 nm": 45, "550 nm": 39, "633 nm": 35, "650 nm": 37}, "permittivity_at_633_nm": {"ε1": 3.6, "ε2": 9.0}, "dip_in_reflectance": {"wavelength_nm": 620, "reflectance_percent": 34}, "interband_ε2": {"0.5 eV": 34, "0.75 eV": 27, "1 eV": 26, "1.25 eV": 17, "1.5 eV": 13, "2 eV": 8.6, "3 eV": 15, "5 eV": 7.3}, "colour_CIELAB": {"L*": 68, "a*": -1, "b*": -7, "C*": 7}, "sunlight_absorbed_by_an_opaque_piece_percent": 48, "daylight_through_a_10_nm_film_percent": 37, "width_of_hyperbolic_range_eV": 0.0, "absorption_of_a_small_sphere_in_water_um2_per_um3": {"400 to 700 nm": 14, "700 to 1350 nm": 8.1}, "mean_interband_ε2_from_800_to_2500_nm": 22}, "ground_state": {"method": "r²SCAN", "program": "dft", "energy_above_hull_meV_per_atom": 18, "magnetic_order": "none"}, "notes_on_the_results": {"notes": ["The free electrons' plasma energy is 4.46 eV (5.0 across c and 3.2 along c). The plasmon is given for light polarised across c, where the crystal conducts best. That polarisation's ε₁ first rises through zero at 1.86 eV, but with an ε₂ of 8.3 that is too damped to count as a plasmon. The lowest zero that is sharp, or has little loss, is the plasmon at 14.25 eV.", "Up to 8 eV, the mean ε₂ of the transitions between bands has a local peak of 16 at 2.8 eV. For light polarised across c, the ε₂ of the transitions between bands is already over 1 at 0.3 eV, the lowest energy that is looked at, so no onset is given. A clear window, in which it stays under 1 just above the plasmon, is looked for only where the plasmon lies under 5 eV.", "At 633 nm, depending on the polarisation, it reflects 33% across c and 39% along c, a contrast of 6 points.", "Between 0.5 and 5 eV, a small sphere of it in water absorbs with its most prominent peak at 1.86 eV, where its cross-section for each volume is 17 μm² per μm³ and ε is 0.08 + 8.2i for the polarisation that absorbs most. By 5 eV that cross-section has risen further, to 59. The sphere's plasmon needs ε₁ near −3.5 and a small ε₂.", "From 0.63 eV to 1.85 eV, ε₁ is negative for one polarisation and positive for another, and that is the widest of several such stretches. But to count as hyperbolic it has to be larger in size than ε₂ in both, and no such range is 0.05 eV wide. Within that stretch it comes nearest at 1.00 eV, where ε is −23 + 31i across c and 12 + 20i along c."]}, "run_times": {"this_property": ["r²SCAN single point with independent-particle optics (8 atoms, 500 k-points, 136 bands, k·p interpolation between the k-points): 1.9 min on 4 vCPUs (AMD EPYC)."]}}